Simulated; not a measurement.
{"formula": "Ba4PtSeBr2", "space_group": "P2/m", "property": "orbital make-up of the electronic states", "method": {"name": "r²SCAN+rVV10, with Löwdin's projections of the states", "program": "our DFT code", "known_error": "In our tests on 61 crystals, our DFT code and VASP agreed within 0.05 eV on a centre and 1 point on a share nine times in ten, but another choice of orbitals often changes a share by 10 to 60% of itself, and typically moves a centre by 0.1 eV, or by 0.3 for an early metal's d and 0.7 for a metal's p."}, "notes": ["Our DFT code projects the states on free atoms' orbitals, made orthogonal by Löwdin's method, and our own script averages over energy, so counts and shares are approximate.", "A shell's centre is the mean energy of the middle 80% of its filled states, over all its element's atoms, and its marks are the means around their 10% and 90% points. Its count includes its share of the bonds, so a formally empty shell has one too.", "Energies are from the Fermi level, and states are counted down to −12 eV, or −17 for Ba 5p, Se 4p and Br 4p. A shell may have gaps between its marks, so its centre is a mean and needn't be a level. Weight in a distant band can pull a mark far out, and the centre too.", "Densities of states are of both spins, and are converged to about 5%, except beside narrow peaks and in dips. Those at the Fermi level are averaged over about 0.1 eV, so beside a steep edge they take in its tail.", "The rest of the states lies in shells that aren't named, such as most elements' outer s, or in no orbital, as between the atoms. Most metals' empty p shells aren't projected on, so their neighbours' counts and shares take in part of that weight.", "The empty d shell of Ba is projected on for the shares, and not for the counts.", "The d shell of Ba is wide enough to take in part of the neighbours' states, so its weight at the Fermi level can be too high.", "These states are calculated without spin–orbit coupling, which would split Ba 5p, Br 4p, Pt 5d and Se 4p."], "caution": "The crystal's structure or ground state is in some doubt; see the notes after the results.", "structure": {"cell": {"a": 8.208, "b": 4.531, "c": 8.269, "beta": 108.43}, "sites": [["Ba", "2m", 0.2501, 0, 0.7728], ["Ba", "2n", 0.2227, 0.5, 0.2134], ["Pt", "1a", 0, 0, 0], ["Se", "1e", 0.5, 0.5, 0], ["Br", "1f", 0, 0.5, 0.5], ["Br", "1g", 0.5, 0, 0.5]], "relaxed_in": "r²SCAN+rVV10", "starting_structure": "a calculated one from the Alexandria database"}, "values": {"filled_shells": {"Ba 5p": {"electrons_per_atom": 6.0, "centre_eV": -14.63, "lower_mark_eV": -15.1, "upper_mark_eV": -14.1}, "Pt 5d": {"electrons_per_atom": 9.5, "centre_eV": -3.11, "lower_mark_eV": -3.4, "upper_mark_eV": -3.0}, "Se 4p": {"electrons_per_atom": 5.4, "centre_eV": -3.79, "lower_mark_eV": -4.1, "upper_mark_eV": -3.5}, "Br 4p": {"electrons_per_atom": 5.8, "centre_eV": -5.91, "lower_mark_eV": -6.3, "upper_mark_eV": -5.6}}, "states_at_the_fermi_level_per_eV_per_atom": 0.39, "mean_states_per_eV_per_atom_in_ranges_from_the_fermi_level": {"−1.5 to 0 eV": 0.17, "−0.3 to 0 eV": 0.53, "0 to 0.3 eV": 0.61, "0 to 1.5 eV": 0.72}, "shares_at_the_fermi_level_percent": {"Ba 5d": 75, "Br 4p": 2, "Pt 5d": 2, "Se 4p": 1, "the rest": 20}, "states_at_the_fermi_level_per_eV_per_atom_of_its_element": {"Ba 5d": 0.59, "Pt 5d": 0.052, "Se 4p": 0.041, "Br 4p": 0.034}}, "ground_state": {"method": "r²SCAN+rVV10", "program": "our DFT code", "energy_above_hull_meV_per_atom": 37, "magnetic_order": "ferromagnetic", "kind_of_order_is_decided_in_this_method": false}, "notes_on_the_results": {"notes": ["Within 1.5 eV of the Fermi level the density of states, per eV and atom and averaged over about 0.1 eV, is highest (0.91) at +0.30 eV. Unaveraged, it is under 0.002, as in a gap or a very light band, from about −2.73 to −0.78 eV.", "The remaining notes are on the crystal's structure and ground state.", "The magnetic order is undecided, since a rougher run with opposed spins, which are slight within the atomic spheres, ended near or below parallel spins and wasn't followed up. DFT often gives a metal weak moments that the real one lacks, so this one's may not be real."]}, "run_times": {"this_property": ["Our DFT code, r²SCAN+rVV10 single point with density of states, 2 runs (8 atoms, 200 k-points, 1,215-point k-mesh for the density of states, spin-polarised): 2.6 to 3.1 min each on 16 vCPUs (Intel Xeon).", "Of these, the runs added for the analysis of the shells (methods run: r²SCAN+rVV10) used 41 vCPU-minutes.", "Of these, the runs added for the analysis of the Fermi level (methods run: r²SCAN+rVV10) used 50 vCPU-minutes.", "A calculation may also rest on runs that weren't added for it."]}}